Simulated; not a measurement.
{"formula": "Cu(H2PO2)2", "space_group": "Pbca", "property": "magnetic ordering temperature, exchange couplings and magnons", "method": {"name": "r²SCAN+rVV10 fit to collinear orders' energies, with a classical Monte Carlo", "program": "The DFT code and UppASD 6.0.2", "known_error": "Our tests had too few crystals with such spins to give its error."}, "notes": ["These values belong to the calculated collinear order, which may well not be the real one, and another order would have others.", "The couplings are from the energies of collinear orders, with the relaxed crystal held. 14 runs were made, in cells of up to 88 atoms. The k-meshes have 12 to 24 points.", "The magnons are from linear spin-wave theory without anisotropy.", "This fit gave KCuF₃ five times its measured temperature, so with spins on Cu its temperatures may be far too high.", "The Curie–Weiss temperature is much rougher than an ordering temperature, and can have the wrong sign where couplings compete.", "A coupling's neighbours are the number of such pairs that an atom of its first site has, on average.", "With the same couplings, quantum spins S would have mean-field and Curie–Weiss temperatures (S + 1)/S times as large as these classical ones.", "The remaining notes are on the crystal's structure and ground state.", "r²SCAN binds monovalent Cu in oxides too weakly against divalent Cu and the metal, by about 0.1 eV for each Cu atom in our test against measurement. So it makes Cu₂O unstable against CuO and Cu, though the real one is stable.", "Without a U, the gap in r²SCAN+rVV10 of a compound with moments on an open d shell can be several times too narrow.", "r²SCAN+rVV10 can choose the wrong magnetic order, or give one to a crystal that really has none."], "caution": "Some of these results are doubtful; see the notes after them.", "structure": {"cell": {"a": 5.242, "b": 6.187, "c": 13.933}, "sites": [["Cu", "4a", 0, 0, 0], ["H", "8c", 0.0135, 0.2224, 0.2828], ["H", "8c", 0.0858, 0.0898, 0.6481], ["P", "8c", 0.0433, 0.1052, 0.3685], ["O", "8c", 0.0988, 0.7149, 0.0493], ["O", "8c", 0.1725, 0.5631, 0.3799]], "relaxed_in": "r²SCAN+rVV10", "starting_structure": "a measured one from the Crystallography Open Database"}, "values": {"neel_temperature_K": 5.4, "mean_field_temperature_K": 9.6, "curie_weiss_temperature_K": 8.2, "model_keeps_the_order": true, "magnon_bandwidth_meV": 11, "fastest_magnon_speed_km_per_s": 0.48, "slowest_magnon_speed_km_per_s": 0.39, "mean_spins_with_what_they_induce_μB": {"Cu": 1.0}, "chief_couplings": [{"pair": "Cu–Cu", "distance_Å": 4.05, "neighbours": 4, "spins": "parallel", "J_meV": 0.65}, {"pair": "Cu–Cu", "distance_Å": 7.44, "neighbours": 4, "spins": "opposed", "J_meV": -0.05}, {"pair": "Cu–Cu", "distance_Å": 8.11, "neighbours": 2, "spins": "parallel", "J_meV": -0.16}]}, "ground_state": {"method": "r²SCAN+rVV10", "program": "dft", "energy_above_hull_meV_per_atom": 176, "magnetic_order": "antiferromagnetic", "kind_of_order_is_decided_in_this_method": false}, "notes_on_the_results": {"notes": ["They are fitted to E = −Σ J e·e over pairs of unit vectors, so a positive J favours parallel spins. There are 6 couplings, out to 8.1 Å, which take in those of longer bonds. Of the couplings, 3 are too small to tell from none, and taken as none. The fit has no separate term for one bond within that reach, at 8.11 Å, so its coupling is either missing or taken in by others. The fit misses the energies by 0.08 meV per spin, where those energies span 2.9 meV per spin. So large a misfit could hide weak couplings that matter, so the results are rough.", "All of one atom's couplings add up to: Cu +2.49 meV. In such a sum each counts as positive where it favours this order. In the model, parallel spins lie 0.19 meV per spin above this order, with the structure held.", "In the model this order is stable against every small turn, so no spiral, canting or other order lies lower.", "The remaining notes are on the crystal's structure and ground state.", "Its volume ends 5% smaller than in the measured structure from which it began. The calculation leaves out thermal and zero-point expansion.", "The magnetic order is undecided, since the lowest states are too close to rank with confidence.", "The gap depends on the order: in r²SCAN+rVV10 and on the same k-points, another state, with a net moment of 1.0 μB per formula unit, has a gap that is 0.11 eV narrower."]}, "run_times": {"this_property": ["r²SCAN+rVV10 single point, 14 runs (spin-polarised): from 6 s (44 atoms, 24 k-points) to 48 s (88 atoms, 12 k-points) on 16 vCPUs, summing to 5.7 min.", "UppASD, classical Heisenberg Monte Carlo temperature scan with the model's ground state and spin waves (4 spins and 20 couplings per cell, supercells of some thousands of spins): 17 s on 16 vCPUs (AMD EPYC).", "Together these used 96 vCPU-minutes."]}}